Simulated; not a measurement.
{"formula": "AgScV2O7", "space_group": "C2", "property": "infrared spectrum", "method": {"name": "r²SCAN, from the harmonic vibrations at Γ and the Born charges", "program": "dft", "known_error": "In our tests of r²SCAN on 200 measured infrared and Raman lines of 41 crystals, half of the frequencies were within 1.6% and nine in ten within 7%, soft ones worst, but no intensity was compared with a measurement."}, "notes": ["By symmetry, the optical modes are 14A + 16B, seen in both Raman and infrared spectra.", "Only a few kinds of bond are examined in naming a mode's motion, so it may also stretch others.", "The lines are at their harmonic, transverse frequencies. Stability away from Γ wasn't calculated. Intensities are areas, averaged over directions and for a mole of the formula as it's written. A relative one has the largest as 100. Brackets give the direction of the field that is absorbed. Only the main shares of the kinetic energy are given.", "The remaining notes are on the crystal's structure and ground state.", "r²SCAN puts Cu's and Ag's filled d levels too high, so such a compound's gap is typically 0.8 to 1.5 eV too narrow, and can close."], "caution": "Some of these results are doubtful; see the notes after them.", "values": {"infrared_active_lines": 30, "strongest_line_cm-1": 707, "its_intensity_km_per_mol": 3302, "total_intensity_km_per_mol": 13906, "highest_polar_longitudinal_frequency_cm-1": 971, "lines": [{"frequency_cm-1": 30, "symmetry": "B (⊥ b)", "relative_intensity": 0, "raman_active": true, "kinetic_energy": "Ag 70%"}, {"frequency_cm-1": 79, "symmetry": "A (∥ b)", "relative_intensity": 0, "raman_active": true, "kinetic_energy": "O 46%, Ag 37%"}, {"frequency_cm-1": 95, "symmetry": "B (⊥ b)", "relative_intensity": 0, "raman_active": true, "kinetic_energy": "Ag 40%, O 31%, Sc 15%"}, {"frequency_cm-1": 101, "symmetry": "A (∥ b)", "relative_intensity": 0, "raman_active": true, "kinetic_energy": "O 64%, Ag 18%, V 17%", "motion": "bends V₂O₇ groups"}, {"frequency_cm-1": 120, "symmetry": "B (⊥ b)", "relative_intensity": 0, "raman_active": true, "kinetic_energy": "O 67%, Ag 18%"}, {"frequency_cm-1": 141, "symmetry": "B (⊥ b)", "relative_intensity": 0, "raman_active": true, "kinetic_energy": "O 86%", "motion": "bends V₂O₇ groups"}, {"frequency_cm-1": 177, "symmetry": "A (∥ b)", "relative_intensity": 4, "raman_active": true, "kinetic_energy": "O 54%, V 30%", "motion": "turns V₂O₇ groups"}, {"frequency_cm-1": 180, "symmetry": "A (∥ b)", "relative_intensity": 2, "raman_active": true, "kinetic_energy": "O 70%, Sc 19%", "motion": "bends V₂O₇ groups"}, {"frequency_cm-1": 201, "symmetry": "B (⊥ b)", "relative_intensity": 5, "raman_active": true, "kinetic_energy": "O 46%, Sc 27%, V 25%"}, {"frequency_cm-1": 241, "symmetry": "B (⊥ b)", "relative_intensity": 17, "raman_active": true, "kinetic_energy": "O 50%, Sc 39%"}, {"frequency_cm-1": 272, "symmetry": "A (∥ b)", "relative_intensity": 2, "raman_active": true, "kinetic_energy": "O 69%, V 22%", "motion": "bends V₂O₇ groups"}, {"frequency_cm-1": 285, "symmetry": "B (⊥ b)", "relative_intensity": 6, "raman_active": true, "kinetic_energy": "O 59%, Sc 22%, V 19%", "motion": "bends V₂O₇ groups"}, {"frequency_cm-1": 297, "symmetry": "B (⊥ b)", "relative_intensity": 14, "raman_active": true, "kinetic_energy": "O 59%, Sc 27%"}, {"frequency_cm-1": 309, "symmetry": "A (∥ b)", "relative_intensity": 17, "raman_active": true, "kinetic_energy": "O 53%, Sc 42%", "motion": "stretches Sc–O"}, {"frequency_cm-1": 310, "symmetry": "B (⊥ b)", "relative_intensity": 10, "raman_active": true, "kinetic_energy": "O 89%", "motion": "bends V₂O₇ groups"}, {"frequency_cm-1": 330, "symmetry": "B (⊥ b)", "relative_intensity": 12, "raman_active": true, "kinetic_energy": "O 60%, V 22%, Sc 17%", "motion": "bends V₂O₇ groups"}, {"frequency_cm-1": 342, "symmetry": "A (∥ b)", "relative_intensity": 0, "raman_active": true, "kinetic_energy": "O 85%", "motion": "bends V₂O₇ groups"}, {"frequency_cm-1": 352, "symmetry": "A (∥ b)", "relative_intensity": 0, "raman_active": true, "kinetic_energy": "O 72%, V 25%", "motion": "bends V₂O₇ groups"}, {"frequency_cm-1": 364, "symmetry": "A (∥ b)", "relative_intensity": 0, "raman_active": true, "kinetic_energy": "O 90%", "motion": "bends V₂O₇ groups"}, {"frequency_cm-1": 369, "symmetry": "B (⊥ b)", "relative_intensity": 5, "raman_active": true, "kinetic_energy": "O 94%", "motion": "bends V₂O₇ groups"}, {"frequency_cm-1": 410, "symmetry": "B (⊥ b)", "relative_intensity": 14, "raman_active": true, "kinetic_energy": "O 83%", "motion": "bends V₂O₇ groups"}, {"frequency_cm-1": 434, "symmetry": "A (∥ b)", "relative_intensity": 3, "raman_active": true, "kinetic_energy": "O 96%", "motion": "bends V₂O₇ groups"}, {"frequency_cm-1": 535, "symmetry": "A (∥ b)", "relative_intensity": 0, "raman_active": true, "kinetic_energy": "V 52%, O 48%", "motion": "stretches V–O symmetrically"}, {"frequency_cm-1": 707, "symmetry": "B (⊥ b)", "relative_intensity": 100, "raman_active": true, "kinetic_energy": "O 76%, V 24%", "motion": "stretches V–O"}, {"frequency_cm-1": 782, "symmetry": "A (∥ b)", "relative_intensity": 61, "raman_active": true, "kinetic_energy": "O 65%, V 35%", "motion": "stretches V–O antisymmetrically"}, {"frequency_cm-1": 795, "symmetry": "B (⊥ b)", "relative_intensity": 99, "raman_active": true, "kinetic_energy": "O 62%, V 38%", "motion": "stretches V–O antisymmetrically"}, {"frequency_cm-1": 828, "symmetry": "A (∥ b)", "relative_intensity": 22, "raman_active": true, "kinetic_energy": "O 66%, V 33%", "motion": "stretches V–O antisymmetrically"}, {"frequency_cm-1": 828, "symmetry": "B (⊥ b)", "relative_intensity": 14, "raman_active": true, "kinetic_energy": "O 67%, V 33%", "motion": "stretches V–O antisymmetrically"}, {"frequency_cm-1": 905, "symmetry": "B (⊥ b)", "relative_intensity": 3, "raman_active": true, "kinetic_energy": "O 97%", "motion": "stretches V–O"}, {"frequency_cm-1": 927, "symmetry": "A (∥ b)", "relative_intensity": 8, "raman_active": true, "kinetic_energy": "O 91%", "motion": "stretches V–O symmetrically"}]}, "structure": {"cell": {"a": 7.296, "b": 8.554, "c": 4.951, "beta": 103.48}, "sites": [["Ag", "2a", 0, 0, 0], ["Sc", "2a", 0, 0.6077, 0], ["V", "4c", 0.2082, 0.2661, 0.4141], ["O", "2b", 0, 0.1931, 0.5], ["O", "4c", 0.1252, 0.7846, 0.2859], ["O", "4c", 0.1613, 0.4393, 0.2528], ["O", "4c", 0.2239, 0.635, 0.8028]], "relaxed_in": "r²SCAN", "starting_structure": "a calculated one from the Open Quantum Materials Database"}, "ground_state": {"method": "r²SCAN", "program": "dft", "energy_above_hull_meV_per_atom": 0, "magnetic_order": "none"}, "notes_on_the_results": {"notes": ["The second strongest line, at 795 cm⁻¹, is 99% as strong as the strongest, so a small error could make them change places.", "The Born charges, as means over directions and each element's atoms, are 1.21 for Ag, 5.12 for Sc, 4.42 for V and −2.17 for O. A line's dipole needn't follow from the mean Born charges, since their principal values run from −5.50 to −0.65 for O."]}, "run_times": {"this_property": ["r²SCAN DFPT Γ-point phonons, permittivity and Born charges with their ground state (11 atoms, 120 k-points, further k-points of its own for the field's response): 35 s on 16 vCPUs (AMD EPYC)."]}}